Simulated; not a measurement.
{"formula": "Cs2LiRuBr6", "space_group": "P-3m1", "property": "band gap", "method": {"name": "HSE06, without phonons or spin–orbit coupling", "program": "dft", "known_error": "In our one test on a magnet of a 4d or 5d metal HSE06's gap was about 2 eV wider than the measured one, and in 44 magnetic insulators of 3d metals it missed by 0.7 eV on average."}, "notes": ["Whether the gap is direct is judged in the zone of the magnetic cell, which is twice as large as the crystal's primitive cell and folds its bands.", "An atomic sphere holds only a third to three quarters of a 4d or 5d ion's spin.", "The remaining notes are on the crystal's structure and ground state.", "r²SCAN+rVV10 can choose the wrong magnetic order, or give one to a crystal that really has none."], "caution": "The crystal's structure or ground state is in some doubt; see the notes after the results.", "values": {"band_gap_eV": 1.97, "gap_type": "indirect, but nearly direct", "least_direct_gap_eV": 1.99, "sizes_of_the_largest_moments_within_atomic_spheres_μB": {"Ru": 0.82}}, "structure": {"cell": {"a": 7.448, "c": 6.297}, "sites": [["Cs", "2d", "1/3", "2/3", 0.25], ["Li", "1a", 0, 0, 0], ["Ru", "1b", 0, 0, 0.5], ["Br", "6i", 0.1602, 0.8398, 0.7317]], "relaxed_in": "r²SCAN+rVV10", "starting_structure": "a calculated one, made by putting other elements into a structure from the Materials Project or the Crystallography Open Database and relaxing it with the learned potential PET-OMat"}, "ground_state": {"method": "r²SCAN+rVV10", "program": "dft", "energy_above_hull_meV_per_atom": 0, "band_gap_eV": 0.58, "magnetic_order": "antiferromagnetic", "kind_of_order_is_decided_in_this_method": false}, "notes_on_the_results": {"notes": ["The remaining notes are on the crystal's structure and ground state.", "The magnetic order is undecided, since the lowest states are too close to rank with confidence.", "In its magnetic order, a distortion shifts atoms by up to 0.02 Å, which is averaged out in the structure that is given.", "The ground state leaves out spin–orbit coupling, which is strong on Ru, and can change or remove the moments, and with them the order and any gap."]}, "run_times": {"this_property": ["HSE06 single point with band energies (20 atoms, 18 k-points, bands at 5 k-points, spin-polarised): 1.8 min on 32 vCPUs (Intel Xeon)."]}}